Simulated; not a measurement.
{"formula": "MgCdSe2", "space_group": "R3m", "property": "Raman spectrum", "method": {"name": "harmonic modes at Γ, from force constants by displacements in r²SCAN+rVV10, and Born charges and Raman tensors by perturbation theory in r²SCAN, with Placzek's formula for a powder's areas at 532 nm and 300 K, off resonance", "program": "The DFT code, with our own scripts for the modes, their symmetries and their areas", "known_error": "In our tests on 40 insulators, half of 110 measured Raman lines were met within 1.4%, and nine in ten within 7%; the line of largest area was the one that is measured strongest in 8 of 10 crystals (whose spectra we took from memory), and no efficiency was set against a measured one."}, "notes": ["Strongest means of largest area. Widths aren't calculated, and a narrow line may stand taller.", "Only a few kinds of bond are examined in naming a mode's motion, so it may also stretch others.", "Stability away from Γ wasn't calculated.", "The remaining notes are on the crystal's structure and ground state.", "The gap in r²SCAN+rVV10 is typically 20 to 30% too narrow, by our tests."], "caution": "Some of these results are doubtful; see the notes after them.", "structure": {"cell": {"a": 4.256, "c": 20.802}, "sites": [["Mg", "3a", 0, 0, 0], ["Cd", "3a", 0, 0, 0.4979], ["Se", "3a", 0, 0, 0.3709], ["Se", "3a", 0, 0, 0.8768]], "relaxed_in": "r²SCAN+rVV10", "starting_structure": "a calculated one from the Alexandria database"}, "values": {"lines_allowed_by_symmetry": 6, "strongest_line_cm-1": 179, "strongest_line_percent_of_area": 42, "strongest_line_efficiency_1e-9_per_cm_per_sr": 45, "total_efficiency_1e-9_per_cm_per_sr": 110, "lines": [{"frequency_cm-1": 43, "symmetry": "E", "area_percent_of_strongest": null, "kinetic_energy_and_motion": "Se 60%, Cd 25%, Mg 15%"}, {"frequency_cm-1": 150, "symmetry": "A1", "area_percent_of_strongest": 61, "kinetic_energy_and_motion": "Se 51%, Cd 44%"}, {"frequency_cm-1": 173, "symmetry": "E", "area_percent_of_strongest": 45, "kinetic_energy_and_motion": "Se 63%, Cd 37%; stretches Cd–Se"}, {"frequency_cm-1": 179, "symmetry": "A1", "area_percent_of_strongest": 100, "kinetic_energy_and_motion": "Se 82%, Cd 18%; stretches Cd–Se"}, {"frequency_cm-1": 273, "symmetry": "E", "area_percent_of_strongest": 23, "kinetic_energy_and_motion": "Mg 76%, Se 24%; stretches Mg–Se"}, {"frequency_cm-1": 286, "symmetry": "A1", "area_percent_of_strongest": 10, "kinetic_energy_and_motion": "Mg 86%; stretches Mg–Se"}], "optical_modes_by_where_symmetry_allows_them": {"Raman and infrared": "3A1 + 3E"}, "mean_electronic_permittivity": 5.21}, "ground_state": {"method": "r²SCAN+rVV10", "program": "dft", "energy_above_hull_meV_per_atom": 15, "magnetic_order": "none"}, "notes_on_the_results": {"notes": ["Its lines under 50 cm⁻¹ aren't counted among the strongest, in the shares or in the efficiencies. They lie close to the laser's own line, and their areas go nearly as the inverse square of an unsure frequency. As calculated, and in percent of the strongest line above 50 cm⁻¹, the area is 1107 at 43 cm⁻¹.", "In the vibration at 179 cm⁻¹, with the largest move of an atom taken as 0.1 Å, the first-order changes of length include +0.02 to +0.04 Å for Mg–Se (2.56 to 2.58 Å long) and −0.14 to 0.00 Å for Cd–Se (2.63 to 2.64 Å long).", "For the three strongest lines above 50 cm⁻¹, the sites with at least 15% of the kinetic energy are: Se1 (73%) and Cd (18%) in the A1 line at 179 cm⁻¹; Se2 (51%) and Cd (44%) in the A1 line at 150 cm⁻¹; Se2 (62%) and Cd (37%) in the E line at 173 cm⁻¹. An element's sites are numbered in the structure's order.", "With a least direct gap of only 1.85 eV in r²SCAN+rVV10, the Raman strengths are rough, and in our test a gap of 1.2 eV gave ZnO the wrong strongest line. They grow fast as a gap narrows, so any error in the gap shows in them, and a laser of 2.33 eV that is near the real gap, or above it, gives other strengths, by resonance.", "Polar modes are given at their transverse frequencies, with only the Raman area that is scattered within about 15 cm⁻¹ of those. Their longitudinal and oblique waves scatter at other frequencies, up to 322 cm⁻¹, and are left out of the lines, the total and the shares."]}, "run_times": {"this_property": ["r²SCAN+rVV10 finite-difference Γ-point phonons with their ground state (4 atoms, 196 k-points): 21 s on 16 vCPUs (AMD EPYC).", "r²SCAN DFPT permittivity and Born charges with their ground state (4 atoms, 196 k-points, further k-points of its own for the field's response): 46 s on 4 vCPUs (AMD EPYC).", "r²SCAN DFPT Raman tensors and χ⁽²⁾ with their ground state (4 atoms, 6×6×6 k-mesh, 12×12×12 k-mesh for the density and further k-points of its own for the field's response): 80 s on 16 vCPUs (AMD EPYC).", "Together these used 30 vCPU-minutes."]}}